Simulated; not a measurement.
{"formula": "Mg5CdO6", "space_group": "C2/m", "property": "point defect", "of": {"defect": "Cl on O's site", "site": ["O", "8j", 0.2373, 0.1761, 0.2434]}, "method": {"name": "HSE06 supercell at one k-point, with the atoms held where r²SCAN left them after a search in PBEsol, and corrected for its size", "program": "VASP 6.6.1, with our DFT code for the band gap and the permittivities, and pydefect 0.10.1 for the correction"}, "notes": ["Charges from +1 to −1 were calculated, in a supercell of 96 atoms whose images lie 10.6 Å apart. There, at one mean-value k-point, away from Γ, VASP relaxed eleven defect structures with PBEsol, and then, with r²SCAN, the best at each charge that the defect held. A relaxation stops, often at its first step in the second functional, once it is predicted to gain under 4 meV more in the first or 8 meV in the second, and that gain is counted. One that runs out of steps may have up to 50 meV left. The size correction (after Kumagai and Oba) uses a static permittivity of 12.3 to 13.0 by axis. Of two sites it is on the one that is lowest at a charge of +1, by 0.25 eV in PBEsol. Its other charges were started only there, and on another site its levels may differ.", "Only the nearest neighbours are listed, so longer bonds may be left out.", "The remaining notes are on the crystal's structure and ground state.", "The gap in r²SCAN is typically 20 to 30% too narrow, by our tests."], "caution": "Some of these results are doubtful; see the notes after them.", "values": {"host_band_gap_eV": 4.55, "stable_charges": [1, 0], "transition_levels": [{"charges": "+1/0", "above_valence_band_eV": 4.53, "below_conduction_band_eV": 0.03, "kind": "shallow donor"}]}, "structure": {"cell": {"a": 5.284, "b": 9.145, "c": 5.275, "beta": 109.63}, "sites": [["Mg", "2a", 0, 0, 0], ["Mg", "4g", 0, 0.3331, 0], ["Mg", "4h", 0, 0.1675, 0.5], ["Cd", "2d", 0, 0.5, 0.5], ["O", "4i", 0.2371, 0, 0.7657], ["O", "8j", 0.2373, 0.1761, 0.2434]], "relaxed_in": "r²SCAN", "starting_structure": "a calculated one from the Alexandria database"}, "ground_state": {"method": "r²SCAN", "program": "our DFT code", "energy_above_hull_meV_per_atom": 55, "magnetic_order": "none"}, "notes_on_the_results": {"notes": ["VASP then ran HSE06 on two of the defect's structures and on the perfect cell, with the atoms held. Those are the states that were stable in r²SCAN or might become so, and the hybrid hasn't tested any other charge. The valence-band top is the perfect cell's highest level, moved by r²SCAN's step from its k-point to the true top, and the gap of 4.6 eV is HSE06's by our DFT code.", "As the Fermi level rises through the gap, the defect's charge goes from +1 to 0. (+1/0) is shallow: no deeper state of its electron was found, and a hydrogen-like model with a calculated band mass of 0.34 free-electron masses binds it by roughly 0.029 eV. No negative state was found to be stable in the gap.", "Counting from the valence-band top, the study from r²SCAN's energies, in the same gap, has (+1/0) shallow, about 0.029 eV from the conduction-band bottom by a hydrogen-like model.", "At a charge of +1, it has 5 Mg at 2.30 to 2.41 Å and 1 Cd at 2.45 Å, where O had 5 Mg at 2.05 to 2.19 Å and 1 Cd at 2.26 Å.", "In HSE06 some of the charge is in a band at a charge of 0, so that state is left out.", "At a charge of −1 the extra electrons spread widely from each of the search's usual starting structures that settled in PBEsol, whose conduction band lies too low. So four distorted starting structures were relaxed again at a k-point where that band lies 0.78 eV higher. None gave a settled structure with those electrons localised in the gap. A DX centre isn't ruled out.", "These further numbers aren't settled. A state at a charge of 0 isn't counted, since some of the charge is in a band. If it is counted, then by HSE06's own states, at +1 and 0, (+1/0) lies 0.58 eV inside the conduction band. The energy of so spread an electron depends on the cell. At its one k-point, the perfect crystal's lowest empty level lies 0.86 eV above the conduction-band bottom, and the electron gains up to 0.14 eV by exchange with itself.", "A shallow level's depth isn't the hybrid's own, since the model takes its mass and permittivity from the study in r²SCAN. HSE06 often makes so wide a gap too narrow, by a few tenths of an eV or, in the widest, by over 2 eV, so levels may lie further from one edge or both than is given, and one just inside the true gap may be missed."], "on_the_method": {"known_error": "Twenty donors' levels were 0.13 eV from measured ones on average, but the eight deeper than 0.1 eV were 0.3 off and the worst 1.2."}}, "run_times": {"this_property": ["Our DFT code, r²SCAN single point (12 atoms, 100 k-points): 6 s on 4 vCPUs (AMD EPYC).", "Our DFT code, HSE06 single point with band energies (12 atoms, 36 k-points, bands at 1 k-point): 17 s on 16 vCPUs (AMD EPYC).", "Our DFT code, r²SCAN single point with band energies (12 atoms, 180 k-points, bands at 4 k-points): 9 s on 4 vCPUs (AMD EPYC).", "Our DFT code, r²SCAN DFPT Γ-point phonons, permittivity and Born charges with their ground state (12 atoms, 100 k-points, further k-points of its own for the field's response): 24 s on 16 vCPUs (AMD EPYC).", "pydefect, finite-size charge corrections, 14 runs: 2 to 4 s each on 4 vCPUs, summing to 35 s.", "Its runs, timed or not, include those on the perfect crystal, and the semilocal search for the defect's structures."]}}